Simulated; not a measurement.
{"formula": "La3RhPd", "space_group": "P2_1/c", "property": "plasma frequency and Fermi velocity", "method": {"name": "r²SCAN", "program": "The DFT code and BoltzTraP2 26.3.1", "known_error": "In our tests on 28 metals, its plasma frequencies missed the measured ones by 13% in the median and were mostly too high, most of all in the magnets Fe and FeSn, at 1.7 and 2.6 times the measured."}, "notes": ["BoltzTraP2 interpolated the bands from 2086 irreducible k-points. The sums over the Fermi surface are at 300 K, without spin–orbit coupling. The plasma frequency is Drude's, unscreened. All electrons are taken to have one mean free path λ, which isn't calculated. Correlations that make electrons heavier are left out."], "values": {"plasma_frequency_eV": 1.81, "rms_fermi_velocity_1e5_m_per_s": 2.07, "resistivity_times_mean_free_path_1e-16_ohm_m2": 34.0, "lowest_plasma_frequency_eV": 1.68, "highest_plasma_frequency_eV": 1.98, "resistivity_times_mean_free_path_along_best_axis_1e-16_ohm_m2": 28.6, "resistivity_times_mean_free_path_along_worst_axis_1e-16_ohm_m2": 39.9}, "structure": {"cell": {"a": 9.008, "b": 7.694, "c": 8.524, "beta": 105.3}, "sites": [["La", "4e", 0.0699, 0.0028, 0.2242], ["La", "4e", 0.3084, 0.1514, 0.6189], ["La", "4e", 0.3562, 0.6902, 0.5111], ["Rh", "4e", 0.403, 0.0353, 0.3127], ["Pd", "4e", 0.0491, 0.6852, 0.0206]], "relaxed_in": "r²SCAN", "starting_structure": "a calculated one from the Alexandria database"}, "ground_state": {"method": "r²SCAN", "program": "dft", "energy_above_hull_meV_per_atom": 28, "magnetic_order": "none"}, "notes_on_the_results": {"notes": ["The plasma frequency is 1.98 eV at 8° from [101], 1.74 along b and 1.68 at 12° from [10−1], with a root mean square of 1.81. On their own k-mesh, these sums have 0.83 states per eV and atom at the Fermi level.", "The resistivity times λ is 28.6 × 10⁻¹⁶ Ω m² at 11° from [101], 35.3 along b and 39.9 at 15° from [10−1], with a harmonic mean of 34.0."]}, "run_times": {"this_property": ["r²SCAN single point with band energies, 13 runs (20 atoms, 90 k-points): from 30 s (bands at 48 k-points) to 2.8 min (bands at 392 k-points) on 16 vCPUs, summing to 23 min.", "BoltzTraP2, band interpolation and Boltzmann transport, 5 runs (20 atoms): from 3 s (11 bands, 48 irreducible k-points) to 19 s (12 bands, 2,086 irreducible k-points) on 4 vCPUs (Intel Xeon), summing to 32 s.", "Together these used 6.3 vCPU-hours."]}}